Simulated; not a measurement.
{"formula": "NaBiMnSe3", "space_group": "P2_1/m", "property": "magnetic ground state among collinear orders", "method": {"name": "r²SCAN+rVV10", "program": "dft", "known_error": "On insulators without a U in our tests, it told rightly whether a magnet has a net moment or is an antiferromagnet in 124 of 135, missed measured ordered moments by 0.4 μB on average, and gave an order to 9 of 22 that really have none. Its competing phases and elements may have used any of our builds. Put on one zero, their energies agreed within 0.13 meV per atom in nine of ten, but about one magnetic run in fifty ended in another state."}, "notes": ["The moments are spins alone, and a site's is that within a sphere whose radius is about 0.4 of its atom's shortest bond.", "The values with spin–orbit coupling rest on a further run, with no atom moved and the spins started along c. All the others leave it out.", "Without spin–orbit coupling, the gap in r²SCAN+rVV10 of a compound of Pb, Bi or Po can be far wider than the real one, as it is in PbTe and Bi₂Te₃.", "With spin–orbit coupling a gap in r²SCAN+rVV10 is usually too narrow, so it needn't be nearer the real one than the gap without."], "caution": "Some of these results are doubtful; see the notes after them.", "values": {"magnetic_order": "antiferromagnetic", "kind_of_order_is_decided_in_this_method": true, "net_moment_μB_per_formula_unit": 0.0, "site_moments_μB": {"Mn": [4.11, -4.11]}, "with_spin_orbit": {"sizes_of_spin_moments_μB": {"Mn": 4.11}}, "without_it_on_the_same_k_points": {"sizes_of_spin_moments_μB": {"Mn": 4.11}}, "list_of_orders": [{"order": "the ground state's order (spins opposed in all of the Mn–Mn pairs at 3.07 Å, none at 7.85 Å and all at 8.13 Å)", "energy_meV_per_magnetic_atom": -195}, {"order": "spins opposed in all of the Mn–Mn pairs at 3.07 Å, all at 7.85 Å and all at 8.13 Å", "energy_meV_per_magnetic_atom": -194}, {"order": "spins opposed in all of the Mn–Mn pairs at 3.07 Å, all at 7.85 Å and none at 8.13 Å", "energy_meV_per_magnetic_atom": -194}, {"order": "spins opposed in all of the Mn–Mn pairs at 3.07 Å, none at 7.85 Å and none at 8.13 Å", "energy_meV_per_magnetic_atom": -194}, {"order": "parallel spins", "energy_meV_per_magnetic_atom": 0}]}, "structure": {"cell": {"a": 8.597, "b": 4.137, "c": 9.303, "beta": 99.68}, "sites": [["Na", "2e", 0.173, 0.25, 0.2087], ["Bi", "2e", 0.6596, 0.25, 0.143], ["Mn", "2e", 0.0826, 0.25, 0.5942], ["Se", "2e", 0.1039, 0.25, 0.8667], ["Se", "2e", 0.5871, 0.25, 0.8427], ["Se", "2e", 0.7926, 0.25, 0.4966]], "relaxed_in": "r²SCAN+rVV10", "starting_structure": "a calculated one from the Alexandria database"}, "ground_state": {"method": "r²SCAN+rVV10", "program": "dft", "energy_above_hull_meV_per_atom": 60}, "notes_on_the_results": {"notes": ["By their coarse meshes of k-points, the list's energies can be several meV off.", "Spins are opposed in all of the Mn–Mn pairs at 2.92 Å and in none at 4.14 Å. The spins form (102) layers 1.7 to 2.0 Å apart, two up and two down.", "This is the lowest state found from nine collinear starts. The list's distances and energies, per Mn, are from rougher runs with fewer k-points, on the structure relaxed from parallel spins. With the two compared states relaxed and with the full k-points, this state lies 229 meV per Mn below parallel spins. The list leaves out further states, from −149 up.", "The ground state's band edges weren't searched for again with spin–orbit coupling, so its gap with that may be too wide."]}}